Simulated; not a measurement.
{"material": "amorphous SiO₂/largely crystalline HfO₂ with an oxide layer of 50% Al and 50% Po", "family": "dipole layers between amorphous silica and largely crystalline hafnia", "design": {"dopant": "Al", "codopant": "Po", "share": 50}, "added_cations_1e14_per_cm2": {"Al": 3.63, "Po": 3.63}, "method": "Learned potentials made this structure. NEP89 quenched the two films, and PET-MAD relaxed them, and then, with every mass set to 25 u, melted the middle of the stack at 5000 K, held it at 3200 K for 4.5 ps, cooled it to 1400 K in 9 ps and then to 100 K, and relaxed it. r²SCAN at 500 eV (PAW, Γ point, dipole correction) then relaxed it for up to 12 steps, towards 0.12 eV/Å. Atoms tagged 0 stayed where the potentials put them, and those tagged 2 moved as one body. The undoped stacks' and crystalline oxides' values were calculated beforehand in the DFT code, with the same PAW files. A threshold shift is the vacuum step of a blank, which is the same stack with a layer of HfO₂, less this stack's.", "check_against_measurements": "This method missed its check: for six elements, differences between mean shifts were 0.32 V off, where 0.25 was allowed and predicting no change gives 0.44. That supports a large change's direction, and not its size. The other quantities are unchecked. Measured with Al alone, in other stacks: +40 mV for each 10¹⁴/cm² (Suarez-Segovia et al., IEEE Electron Device Letters), and +0.12 V for 0.56 nm of its oxide (Zheng et al., IEEE Transactions on Electron Devices, 2022). No measured shift was compared for Po.", "limits": "There is no silicon channel, gate metal or fixed charge, and the layer was put at the interface by hand. The potentials have no explicit long-range electrostatics. PET-MAD's energies favour large dipoles more than r²SCAN's do, so it probably exaggerates differences between layers. The slab's free faces can set its gap. The melt's height is fixed by an assumed volume for each oxide, which the added thickness mostly repeats.", "note": "This is one small glass. Its step scatters from glass to glass by 0.6 to 1.2 V, depending on the layer, so only the mean of many is a prediction. A state's shares are as the DFT code divides it among the atoms, and another division would give other shares.", "zero_of_the_shifts": "The blank only adds HfO₂ to HfO₂, which should shift nothing, yet its vacuum step lies 0.26 ± 0.05 V from that of the stack with no layer, for an unknown cause. So the zero of these shifts is unsure by about that much, and those from the blank were mostly more negative than the measured ones.", "threshold_shift_of_all_cells_V": {"mean": -0.625, "standard_error": 0.078, "cells": 123, "mean_from_the_stack_with_no_layer": -0.358}, "r2SCAN": {"vacuum_step_hafnia_less_silica_eV": -3.088, "slab_gap_eV": 2.243, "highest_filled_state_shares": {"Si": 0.03, "O": 0.96, "Hf": 0.0, "Po": 0.0, "Al": 0.01}, "lowest_empty_state_shares": {"Si": 0.0, "O": 0.5, "Hf": 0.06, "Po": 0.44, "Al": 0.0}, "threshold_shift_V": 1.309, "largest_force_left_eV_per_angstrom": 0.236, "dopants": {"Al": {"effective_coordination_number": 3.84, "oxygen_bond_angstrom": 1.785, "share_of_its_oxygens_on_Si": 0.36, "share_of_its_oxygens_on_Hf": 0.57}, "Po": {"effective_coordination_number": 3.42, "oxygen_bond_angstrom": 2.046, "share_of_its_oxygens_on_Si": 0.4, "share_of_its_oxygens_on_Hf": 0.6}}, "Si_O_Si_bridges": 39, "oxygens_on_one_Si": 18, "O_O_bonds": 0}, "structure_from_the_learned_potentials": {"cell_angstrom": [10.5, 10.5, 29.0], "elements": "Si O O Si O O O O O O O O O O Si O O O O Si O Si O Si O O O Si O O Si O Si Si O O O O O Si O O Si Si Si Si Si O O O O O O Si Si O O O Si Si Si Si O O O O O O Si Si O O O O O Hf O O Hf Hf O O O Hf Hf O Hf O Hf O O Hf O O O O O O O O O O Hf Hf O Hf O Hf Hf Hf O O Hf O O O O O O O O Hf O O O O O O Hf O O Hf O Hf Hf O Hf O Hf Hf Hf O O O O O O O Po O O O Po O O O Al O O Al Al O Po Al Po O", "tags": "0110000011001011011111110101001001100110111010111110011011000011000001101222211212122212221112222212212111211111211122111211212112221111222121221111111111111111111111", "positions_angstrom": [[5.218, 5.362, 7.909], [2.38, 5.92, 13.397], [8.484, 6.214, 9.613], [4.324, 3.213, 6.02], [1.137, 1.319, 5.836], [6.629, 0.207, 6.039], [0.399, 10.289, 7.99], [4.559, 6.758, 7.35], [2.539, 4.83, 9.449], [4.041, 1.802, 11.794], [2.836, 3.386, 5.378], [2.194, 7.564, 6.566], [1.031, 8.578, 9.896], [7.838, 1.337, 8.156], [1.499, 3.605, 9.178], [0.67, 6.585, 11.56], [4.456, 1.588, 6.149], [8.958, 9.012, 9.539], [7.649, 8.845, 13.861], [8.672, 3.026, 12.155], [5.111, 5.521, 9.497], [4.863, 9.385, 9.164], [4.52, 10.112, 10.569], [9.056, 1.74, 14.943], [0.028, 6.51, 5.418], [7.317, 3.968, 12.192], [10.154, 7.907, 7.571], [1.699, 7.726, 11.08], [5.563, 3.87, 5.144], [4.366, 4.037, 7.443], [2.461, 2.178, 11.768], [4.326, 9.26, 6.198], [7.028, 4.199, 5.846], [9.067, 4.884, 8.969], [6.681, 6.372, 13.866], [3.38, 8.829, 8.562], [7.637, 2.713, 6.054], [8.714, 2.077, 10.831], [8.024, 2.303, 16.084], [1.472, 2.885, 6.115], [4.112, 4.869, 11.663], [7.4, 7.65, 11.624], [6.294, 9.755, 13.705], [0.607, 7.782, 6.248], [3.315, 4.681, 13.048], [0.201, 0.11, 6.369], [7.828, 7.354, 13.1], [10.483, 2.537, 15.132], [1.472, 0.986, 12.323], [8.519, 2.022, 13.456], [6.12, 8.386, 9.268], [1.792, 2.91, 7.706], [9.182, 0.542, 6.058], [3.695, 5.598, 10.288], [7.667, 2.183, 9.549], [9.522, 5.233, 7.467], [6.234, 1.758, 10.254], [1.896, 2.48, 10.299], [10.381, 8.952, 8.803], [7.81, 1.194, 6.554], [5.103, 0.162, 6.59], [3.623, 8.076, 7.137], [10.489, 4.145, 9.465], [7.899, 3.724, 9.1], [5.194, 0.178, 8.198], [0.514, 9.245, 5.534], [6.644, 5.122, 7.141], [0.252, 3.848, 5.642], [9.777, 5.136, 5.88], [5.259, 0.886, 11.214], [2.282, 3.423, 12.805], [8.309, 4.967, 5.158], [1.699, 9.908, 18.063], [5.493, 8.41, 22.031], [5.494, 5.691, 21.847], [1.996, 6.946, 23.428], [1.995, 5.692, 21.847], [8.767, 4.204, 18.145], [8.902, 5.413, 19.76], [5.491, 1.69, 23.42], [9.134, 9.996, 17.986], [3.741, 0.397, 23.785], [3.625, 9.715, 19.985], [7.242, 9.528, 22.317], [0.243, 4.283, 22.334], [1.99, 3.165, 22.038], [3.166, 8.432, 18.424], [7.239, 2.837, 23.854], [8.99, 1.69, 23.422], [8.992, 3.168, 22.041], [9.283, 6.794, 13.494], [7.998, 9.634, 16.31], [7.221, 4.418, 20.322], [7.242, 8.092, 23.85], [1.986, 0.442, 21.833], [8.997, 5.696, 21.853], [8.989, 0.443, 21.834], [1.995, 8.412, 22.03], [9.589, 6.786, 18.504], [0.24, 2.837, 23.856], [5.491, 0.439, 21.832], [2.602, 4.694, 17.765], [3.742, 4.28, 22.327], [1.833, 0.658, 19.667], [0.312, 4.724, 20.135], [8.114, 6.441, 16.919], [3.744, 8.094, 23.849], [2.113, 5.603, 19.705], [0.327, 5.576, 13.2], [4.685, 0.354, 15.963], [6.303, 10.499, 17.477], [3.715, 4.512, 20.286], [5.494, 6.944, 23.429], [4.159, 6.422, 15.947], [1.541, 7.477, 19.407], [7.25, 9.855, 20.171], [7.239, 0.396, 23.789], [3.746, 5.649, 23.802], [6.82, 4.91, 16.35], [6.113, 0.225, 12.448], [4.075, 6.811, 19.163], [3.744, 9.528, 22.313], [7.123, 6.37, 18.764], [5.053, 8.863, 14.253], [7.244, 5.649, 23.807], [3.044, 2.029, 19.021], [8.994, 8.415, 22.039], [0.162, 1.74, 19.434], [9.141, 0.555, 19.7], [5.493, 3.164, 22.035], [0.251, 5.65, 23.81], [1.989, 1.69, 23.421], [6.776, 7.897, 16.327], [7.134, 3.299, 17.549], [5.519, 5.492, 19.695], [0.123, 9.674, 20.165], [0.244, 9.53, 22.315], [0.238, 0.395, 23.79], [8.996, 6.947, 23.435], [0.162, 8.438, 18.019], [7.242, 4.282, 22.332], [1.753, 7.462, 16.949], [3.74, 2.838, 23.85], [0.248, 8.093, 23.849], [4.227, 9.06, 16.803], [5.357, 3.9, 18.425], [9.32, 0.178, 15.182], [9.419, 5.234, 15.776], [0.193, 3.941, 16.617], [6.484, 0.267, 15.008], [7.497, 1.83, 19.118], [2.089, 8.726, 12.363], [1.524, 10.082, 13.736], [4.461, 4.243, 14.129], [3.145, 0.347, 14.632], [1.43, 4.982, 15.373], [7.722, 7.801, 9.904], [9.336, 8.093, 16.392], [3.119, 7.073, 10.621], [5.098, 7.808, 15.696], [2.564, 5.986, 16.33], [4.476, 2.138, 16.727], [6.51, 4.36, 14.116], [3.762, 3.229, 17.983], [5.812, 0.583, 19.432], [9.946, 3.987, 12.445]]}, "structure_after_r2SCAN": {"cell_angstrom": [10.5, 10.5, 29.0], "elements": "Si O O Si O O O O O O O O O O Si O O O O Si O Si O Si O O O Si O O Si O Si Si O O O O O Si O O Si Si Si Si Si O O O O O O Si Si O O O Si Si Si Si O O O O O O Si Si O O O O O Hf O O Hf Hf O O O Hf Hf O Hf O Hf O O Hf O O O O O O O O O O Hf Hf O Hf O Hf Hf Hf O O Hf O O O O O O O O Hf O O O O O O Hf O O Hf O Hf Hf O Hf O Hf Hf Hf O O O O O O O Po O O O Po O O O Al O O Al Al O Po Al Po O", "tags": "0110000011001011011111110101001001100110111010111110011011000011000001101222211212122212221112222212212111211111211122111211212112221111222121221111111111111111111111", "positions_angstrom": [[5.218, 5.362, 7.909], [2.405, 5.823, 13.672], [8.5, 6.215, 9.635], [4.324, 3.213, 6.02], [1.137, 1.319, 5.836], [6.629, 0.207, 6.039], [0.399, 10.289, 7.99], [4.559, 6.758, 7.35], [2.51, 4.995, 9.326], [4.108, 1.809, 11.862], [2.836, 3.386, 5.378], [2.194, 7.564, 6.566], [1.027, 8.542, 9.894], [7.838, 1.337, 8.156], [1.535, 3.694, 9.132], [0.86, 6.448, 11.535], [4.456, 1.588, 6.149], [8.974, 9.003, 9.584], [7.445, 8.738, 13.95], [8.684, 2.968, 12.153], [5.121, 5.505, 9.506], [4.849, 9.394, 9.163], [4.415, 10.16, 10.525], [8.772, 1.61, 14.996], [0.028, 6.51, 5.418], [7.343, 3.915, 12.195], [10.154, 7.907, 7.571], [1.751, 7.703, 11.041], [5.563, 3.87, 5.144], [4.366, 4.037, 7.443], [2.54, 2.228, 11.74], [4.326, 9.26, 6.198], [7.028, 4.199, 5.846], [9.083, 4.889, 8.973], [6.877, 6.256, 14.046], [3.38, 8.829, 8.562], [7.637, 2.713, 6.054], [8.751, 2.03, 10.83], [7.562, 2.158, 15.961], [1.472, 2.885, 6.115], [3.961, 4.881, 11.631], [7.428, 7.582, 11.691], [6.042, 9.557, 13.64], [0.607, 7.782, 6.248], [3.346, 4.659, 13.09], [0.201, 0.11, 6.369], [7.871, 7.301, 13.166], [10.167, 2.36, 15.448], [1.488, 1.013, 12.105], [8.49, 1.957, 13.452], [6.116, 8.415, 9.362], [1.792, 2.91, 7.706], [9.182, 0.542, 6.058], [3.681, 5.644, 10.242], [7.69, 2.167, 9.548], [9.522, 5.233, 7.467], [6.276, 1.716, 10.291], [2.068, 2.666, 10.286], [10.381, 8.952, 8.803], [7.81, 1.194, 6.554], [5.103, 0.162, 6.59], [3.623, 8.076, 7.137], [10.511, 4.159, 9.476], [7.924, 3.718, 9.137], [5.194, 0.178, 8.198], [0.514, 9.245, 5.534], [6.644, 5.122, 7.141], [0.252, 3.848, 5.642], [9.777, 5.136, 5.88], [5.253, 0.849, 11.197], [2.336, 3.369, 12.9], [8.309, 4.967, 5.158], [1.209, 9.655, 17.985], [5.002, 8.158, 21.95], [5.004, 5.439, 21.766], [1.506, 6.694, 23.347], [1.505, 5.44, 21.766], [8.299, 3.826, 18.13], [8.413, 5.147, 19.652], [5.0, 1.438, 23.339], [8.686, 9.781, 17.94], [3.25, 0.145, 23.704], [3.132, 9.475, 19.868], [6.751, 9.276, 22.236], [-0.247, 4.031, 22.253], [1.5, 2.913, 21.957], [2.707, 8.185, 18.254], [6.749, 2.586, 23.773], [8.499, 1.438, 23.341], [8.502, 2.917, 21.96], [9.397, 6.869, 13.48], [7.593, 9.5, 16.236], [6.726, 4.201, 20.248], [6.751, 7.84, 23.769], [1.496, 0.19, 21.752], [8.506, 5.444, 21.772], [8.499, 0.191, 21.752], [1.504, 8.16, 21.949], [9.148, 6.436, 18.3], [-0.25, 2.585, 23.775], [5.0, 0.187, 21.751], [2.15, 4.516, 17.648], [3.252, 4.028, 22.246], [1.379, 0.394, 19.568], [-0.162, 4.501, 20.051], [7.534, 6.301, 16.821], [3.254, 7.842, 23.768], [1.639, 5.386, 19.632], [0.345, 5.533, 13.171], [4.306, 0.303, 15.869], [5.888, 10.469, 17.396], [3.227, 4.262, 20.198], [5.003, 6.692, 23.348], [3.761, 6.41, 16.164], [1.058, 7.236, 19.273], [6.756, 9.57, 20.081], [6.749, 0.144, 23.708], [3.256, 5.397, 23.72], [6.304, 4.677, 16.38], [6.061, 0.036, 12.382], [3.582, 6.62, 19.183], [3.253, 9.277, 22.232], [6.67, 6.158, 18.712], [4.788, 8.634, 14.105], [6.753, 5.397, 23.726], [2.595, 1.762, 18.88], [8.503, 8.163, 21.958], [-0.295, 1.495, 19.379], [8.677, 0.334, 19.642], [5.003, 2.912, 21.954], [-0.24, 5.398, 23.729], [1.499, 1.438, 23.34], [6.274, 7.833, 16.357], [6.618, 3.025, 17.499], [5.028, 5.281, 19.63], [-0.355, 9.432, 20.104], [-0.246, 9.278, 22.234], [-0.252, 0.144, 23.709], [8.505, 6.695, 23.354], [-0.316, 8.19, 17.919], [6.752, 4.031, 22.251], [1.287, 7.298, 16.817], [3.25, 2.586, 23.769], [-0.243, 7.841, 23.768], [3.781, 9.038, 16.713], [4.879, 3.668, 18.418], [8.992, 0.05, 15.224], [8.762, 4.995, 15.67], [-0.329, 3.98, 16.635], [6.106, 0.102, 14.933], [6.994, 1.61, 19.16], [2.026, 8.677, 12.378], [1.247, 10.132, 13.477], [4.593, 4.293, 14.065], [2.805, 0.209, 14.539], [0.869, 4.958, 15.298], [7.726, 7.794, 9.948], [8.847, 7.898, 16.315], [3.219, 7.148, 10.627], [4.643, 7.77, 15.657], [2.145, 5.853, 16.168], [4.084, 2.076, 16.621], [6.615, 4.242, 14.136], [3.285, 3.052, 17.916], [5.347, 0.329, 19.37], [9.952, 3.913, 12.514]]}, "run_times": ["melt and quench of 2 cells with the learned potential PET-MAD, 64 runs (166 atoms): 2,505 to 5,119 s each on 4 vCPUs (AMD EPYC, Intel Xeon).", "r²SCAN relaxation, 127 runs (166 atoms): 404 to 3,787 s each on 16 vCPUs (AMD EPYC, Intel Xeon).", "HSE06 single point, 4 runs (166 atoms): 652 to 1,815 s each on 16 vCPUs (AMD EPYC, Intel Xeon)."]}